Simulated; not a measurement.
{"formula": "SrNiSn3", "space_group": "Pmn2_1", "property": "electric field gradients and quadrupole couplings", "method": {"name": "r²SCAN", "program": "our DFT code", "known_error": "In our tests on 74 crystals, 83 quadrupole couplings of various elements lay typically 10% from the measured ones, and within 25% four times in five, though small ones can be far off."}, "notes": ["The gradients are for atoms at rest. Vzz is the tensor's principal value of largest size. A coupling is the size of eQVzz/h, for the isotope's tabulated quadrupole moment Q (Stone, IAEA, INDC(NDS)-0833, 2021). A site's number counts its element's sites in the structure's order.", "Spin–orbit coupling is left out, which can move the gradients at and beside Sn. In our tests it moved some heavy elements' by next to nothing, and Bi's in Bi₂Se₃ by over half.", "The gradient at Ni is less sure than the known error says. In our repeats of gradients over 0.3 × 10²¹ V/m² that passed our other checks, our DFT code's and VASP's sizes differed by over a quarter at 17 of 48 sites of Ni and 12 of 44 of Ir, against 4% of all others."], "caution": "Some of these results are doubtful; see the notes after them.", "structure": {"cell": {"a": 6.66, "b": 6.068, "c": 6.129}, "sites": [["Sr", "2a", 0, 0.145, 0], ["Ni", "2a", 0, 0.5974, 0.2504], ["Sn", "2a", 0, 0.8853, 0.538], ["Sn", "4b", 0.243, 0.3403, 0.4523]], "relaxed_in": "r²SCAN", "starting_structure": "a calculated one from the Alexandria database"}, "values": {"sites": {"Sr": {"Vzz_1e21_V_per_m2": -4.64, "asymmetry": 0.54, "isotope": "87Sr", "quadrupole_coupling_size_MHz": 34.2, "highest_NQR_line_MHz": 5.57}, "Ni": {"Vzz_1e21_V_per_m2": -3.68, "asymmetry": 0.37, "Vzz_axis": "at 21° to its shortest bond (to Sn)", "isotope": "61Ni", "quadrupole_coupling_size_MHz": 14.4, "highest_NQR_line_MHz": 7.37}, "Sn1": {"Vzz_1e21_V_per_m2": -20.9, "asymmetry": 0.47}, "Sn2": {"Vzz_1e21_V_per_m2": -21.2, "asymmetry": 0.99}}}, "ground_state": {"method": "r²SCAN", "program": "our DFT code", "energy_above_hull_meV_per_atom": 46, "magnetic_order": "none"}, "notes_on_the_results": {"notes": ["By Löwdin's projections, Ni's d orbitals hold 8.93 electrons, and dxy + dx²−y² − (dxz + dyz)/2 − dz² is −0.12, with z along the axis of Vzz. These counts move charge from anions to cations, so they compare only between sites with like neighbours, and to about 0.03 electron. A positive imbalance makes Vzz more positive, but uneven p orbitals, which aren't counted, often outweigh it.", "At Sr, Sn1 and Sn2, a coarser mesh of k-points may change the gradient by up to a quarter, or by 0.04 × 10²¹ V/m² where it is small.", "Where the asymmetry is near 1, Vzz's sign and axis say little.", "The remaining notes are on the crystal's structure and ground state.", "Another structure of this formula, a measured one (COD 1523462) in space group I4mm, lies 39 meV per atom below the crystal."]}, "run_times": {"this_property": ["Our DFT code, r²SCAN single point with electric field gradients, 2 runs (10 atoms): 39 s (784 k-points) and 51 s (1,620 k-points) on 16 vCPUs (Intel Xeon).", "Our DFT code, r²SCAN single point (10 atoms, 360 k-points): 1.9 min on 4 vCPUs (Intel Xeon).", "Together these used 31 vCPU-minutes."]}}